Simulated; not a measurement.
{"formula": "Sr2CuGaO3S", "space_group": "P4/nmm", "property": "phonon spectrum", "method": {"name": "harmonic phonons by finite displacements in r²SCAN", "program": "The DFT code for the forces and phonopy 4.13 for the interpolation, with our own scripts for the force constants and sums", "known_error": "In our tests of r²SCAN on insulators without moments, the highest optical frequency at Γ, without any longitudinal shift, was typically 1.3% from the measured one (91 crystals) and the entropy at 298 K 1.2% (62), with nine in ten within about 6 and 4%, but one soft polar mode was 30% too low."}, "notes": ["The force constants are from frozen waves at 8 distinct wavevectors, on a superlattice that is at least 10 Å across.", "The LO–TO splitting is from Born charges and ε∞ found by perturbation theory with r²SCAN.", "The optical frequencies at Γ are without the shift of the longitudinal modes.", "The sums over the modes are given whether or not the crystal survives to each temperature, and leave out anharmonicity and thermal expansion.", "An instability between the calculated wavevectors could be missed, as could a weak one to a uniform strain.", "The Debye temperature is that of a Debye spectrum with the same mean frequency, and can lie far from the usual one, which rests on the sound waves.", "The dispersion's lines are in the reciprocal axes of the conventional cell, and run from Γ up to the wave that doubles the primitive cell. A point with * is interpolated, which is least sure for the lowest branches, and can make a real mode imaginary. At ζ = 0 the longitudinal modes have their shift for that direction.", "The remaining notes are on the crystal's structure and ground state.", "r²SCAN puts Cu's and Ag's filled d levels too high, so such a compound's gap is typically 0.8 to 1.5 eV too narrow, and can close."], "values": {"has_imaginary_modes": false, "highest_frequency_cm-1": 690, "optical_frequencies_at_gamma_cm-1": [59, 59, 60, 60, 89, 92, 92, 97, 106, 106, 114, 117, 117, 164, 164, 169, 169, 170, 182, 182, 188, 192, 206, 225, 230, 230, 242, 242, 252, 252, 260, 260, 287, 313, 313, 313, 313, 401, 474, 562, 562, 562, 562, 633, 641], "highest_longitudinal_frequency_at_gamma_cm-1": 687, "frequencies_at_zone_boundary_cm-1": {"Z": [32, 32, 35, 35, 48, 61, 71, 71, 88, 88, 97, 112, 112, 114, 114, 127, 166, 166, 166, 166, 180, 183, 183, 188, 201, 222, 230, 230, 242, 242, 242, 252, 252, 259, 260, 287, 313, 313, 313, 313, 474, 474, 562, 562, 562, 562, 641, 687], "X": [75, 75, 88, 88, 91, 91, 107, 107, 116, 116, 122, 122, 124, 124, 130, 130, 173, 173, 173, 173, 204, 204, 209, 209, 215, 215, 230, 230, 257, 257, 282, 282, 295, 295, 334, 334, 364, 364, 377, 377, 438, 438, 549, 549, 551, 551, 642, 642], "R": [75, 75, 88, 88, 90, 90, 107, 107, 119, 119, 122, 122, 124, 124, 128, 128, 173, 173, 173, 173, 204, 204, 209, 209, 219, 219, 225, 225, 257, 257, 282, 282, 295, 295, 334, 334, 364, 364, 377, 377, 438, 438, 549, 549, 551, 551, 642, 642], "A": [77, 77, 87, 87, 99, 99, 116, 116, 129, 129, 132, 132, 139, 139, 147, 147, 156, 156, 173, 173, 186, 186, 210, 210, 224, 224, 235, 235, 251, 251, 257, 257, 287, 287, 313, 313, 314, 314, 341, 341, 357, 357, 484, 484, 569, 569, 690, 690], "M": [77, 77, 87, 87, 98, 98, 116, 116, 129, 129, 133, 133, 139, 139, 147, 147, 156, 156, 172, 172, 186, 186, 211, 211, 224, 224, 235, 235, 251, 251, 257, 257, 287, 287, 313, 313, 314, 314, 341, 341, 357, 357, 484, 484, 569, 569, 690, 690]}, "dispersion_cm-1": {"(ζ, 0, 0)": {"ζ = 0": [0, 0, 0, 59, 59, 60, 60, 89, 92, 92, 97, 106, 110, 115, 117, 117, 164, 166, 169, 169, 170, 182, 188, 192, 202, 206, 225, 230, 242, 242, 252, 252, 252, 260, 260, 287, 313, 313, 313, 401, 414, 474, 562, 562, 562, 592, 633, 641], "ζ = 1/4*": [58, 70, 70, 75, 86, 86, 93, 95, 96, 101, 113, 113, 115, 122, 138, 144, 154, 161, 169, 171, 189, 191, 192, 201, 206, 213, 235, 236, 241, 255, 257, 259, 273, 284, 300, 310, 335, 336, 379, 398, 407, 442, 546, 556, 557, 579, 636, 644], "ζ = 1/2": [75, 75, 88, 88, 91, 91, 107, 107, 116, 116, 122, 122, 124, 124, 130, 130, 173, 173, 173, 173, 204, 204, 209, 209, 215, 215, 230, 230, 257, 257, 282, 282, 295, 295, 334, 334, 364, 364, 377, 377, 438, 438, 549, 549, 551, 551, 642, 642]}, "(ζ, ζ, 0)": {"ζ = 0": [0, 0, 0, 59, 59, 60, 60, 89, 92, 92, 97, 106, 110, 115, 117, 117, 164, 166, 169, 169, 170, 182, 188, 192, 202, 206, 225, 230, 242, 242, 252, 252, 252, 260, 260, 287, 313, 313, 313, 401, 414, 474, 562, 562, 562, 592, 633, 641], "ζ = 1/4": [66, 80, 80, 82, 89, 91, 93, 97, 102, 103, 120, 125, 131, 132, 136, 145, 151, 156, 166, 188, 194, 200, 202, 223, 225, 227, 235, 241, 249, 262, 268, 277, 287, 287, 293, 300, 308, 320, 374, 399, 445, 460, 463, 463, 567, 590, 667, 672], "ζ = 1/2": [77, 77, 87, 87, 98, 98, 116, 116, 129, 129, 133, 133, 139, 139, 147, 147, 156, 156, 172, 172, 186, 186, 211, 211, 224, 224, 235, 235, 251, 251, 257, 257, 287, 287, 313, 313, 314, 314, 341, 341, 357, 357, 484, 484, 569, 569, 690, 690]}, "(0, 0, ζ)": {"ζ = 0": [0, 0, 0, 59, 59, 60, 60, 92, 92, 92, 97, 106, 106, 115, 117, 117, 164, 164, 169, 169, 178, 182, 182, 188, 206, 220, 230, 230, 241, 242, 242, 252, 252, 260, 260, 287, 313, 313, 313, 313, 473, 474, 562, 562, 562, 562, 641, 687], "ζ = 1/4*": [17, 17, 27, 48, 48, 68, 68, 79, 90, 90, 97, 109, 109, 116, 116, 122, 164, 164, 168, 168, 179, 183, 183, 188, 204, 221, 230, 230, 241, 242, 242, 252, 252, 259, 260, 287, 313, 313, 313, 313, 473, 474, 562, 562, 562, 562, 641, 687], "ζ = 1/2": [32, 32, 35, 35, 48, 61, 71, 71, 88, 88, 97, 112, 112, 114, 114, 127, 166, 166, 166, 166, 180, 183, 183, 188, 201, 222, 230, 230, 242, 242, 242, 252, 252, 259, 260, 287, 313, 313, 313, 313, 474, 474, 562, 562, 562, 562, 641, 687]}}, "density_of_states": {"bin_width_cm-1": 40, "percent_of_modes": [0, 5, 17, 14, 9, 12, 9, 9, 5, 4, 2, 3, 1, 2, 4, 0, 3, 1]}, "mean_frequency_cm-1": 250, "mean_frequency_by_element_cm-1": {"Sr": 143, "Cu": 97, "Ga": 242, "O": 382, "S": 232}, "debye_temperature_of_the_mean_frequency_K": 480, "widest_gap_cm-1": 32, "branch_groups": [{"branches": 46, "range_cm-1": [0, 600], "kinetic_energy_percent": {"O": 35, "Sr": 26, "Cu": 13, "S": 13, "Ga": 13}}, {"branches": 2, "range_cm-1": [632, 690], "kinetic_energy_percent": {"O": 96}}], "zero_point_energy_meV_per_atom": 46.6, "vibrational_free_energy_meV_per_atom": {"50 K": 46, "100 K": 44, "200 K": 30, "298 K": 6, "600 K": -106, "1000 K": -312}, "vibrational_entropy_J_per_K_mol_atoms": {"50 K": 2.2, "100 K": 8.0, "200 K": 18.8, "298 K": 26.9, "600 K": 43.0, "1000 K": 55.4}, "isochoric_heat_capacity_J_per_K_mol_atoms": {"50 K": 5.1, "100 K": 11.9, "200 K": 18.8, "298 K": 21.6, "600 K": 24.0, "1000 K": 24.6}, "isochoric_specific_heat_at_298_K_J_per_g_K": 0.444, "mean_on_site_force_constant_N_per_m": {"Sr": 120, "Cu": 41, "Ga": 292, "O": 161, "S": 108}, "rms_displacement_along_one_axis_at_298_K_Å": {"Sr": 0.077, "Cu": 0.126, "Ga": 0.064, "O": 0.087, "S": 0.085}, "rms_displacement_along_one_axis_at_0_K_Å": {"Sr": 0.039, "Cu": 0.055, "Ga": 0.036, "O": 0.059, "S": 0.051}, "rms_displacement_by_axis_at_298_K_Å": {"Sr": {"c": 0.075, "perpendicular to c": 0.078}, "Cu": {"c": 0.12, "perpendicular to c": 0.129}, "Ga": {"c": 0.068, "perpendicular to c": 0.062}, "O": {"c": 0.09, "perpendicular to c": 0.086}, "S": {"c": 0.09, "perpendicular to c": 0.083}}}, "structure": {"origin_choice": 2, "cell": {"a": 3.858, "c": 15.749}, "sites": [["Sr", "2c", 0.25, 0.25, 0.1843], ["Sr", "2c", 0.25, 0.25, 0.4133], ["Cu", "2a", 0.75, 0.25, 0], ["Ga", "2c", 0.25, 0.25, 0.6884], ["O", "2c", 0.25, 0.25, 0.5693], ["O", "4f", 0.75, 0.25, 0.2884], ["S", "2c", 0.25, 0.25, 0.9099]], "relaxed_in": "r²SCAN", "starting_structure": "a calculated one from the Materials Project"}, "ground_state": {"method": "r²SCAN", "program": "dft", "energy_above_hull_meV_per_atom": 15, "magnetic_order": "none"}, "notes_on_the_results": {"notes": ["The zone's boundary is listed only where a wave doubles the cell. The softest mode there has 57% of its kinetic energy on Sr, 24% on Ga and 16% on O, and moves the atoms mostly perpendicular to c."]}, "run_times": {"this_property": ["r²SCAN single point (16 atoms, 128 k-points): 28 s on 4 vCPUs (AMD EPYC).", "r²SCAN single point, 30 runs: from 13 s (16 atoms, 128 k-points) to 50 s (32 atoms, 64 k-points) on 16 vCPUs (AMD EPYC), summing to 14 min.", "r²SCAN single point, 32 runs: from 22 s (32 atoms, 64 k-points) to 81 s (64 atoms, 32 k-points) on 16 vCPUs (AMD EPYC), summing to 24 min.", "r²SCAN DFPT permittivity and Born charges with their ground state (16 atoms, 98 k-points, further k-points of its own for the field's response): 48 s on 16 vCPUs (AMD EPYC).", "phonopy, phonon spectrum and thermal properties from given force constants (16 atoms): 3 s on 4 vCPUs (AMD EPYC).", "phonopy, phonon density of states from given force constants (16 atoms): 3 s on 4 vCPUs (AMD EPYC).", "phonopy, phonon dispersion from given force constants (16 atoms): 2 s on 4 vCPUs (AMD EPYC).", "Together these used 10 vCPU-hours."]}}